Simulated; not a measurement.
{"series": "on α-cristobalite SiO₂(101) with 4.9 single silanols per nm²: first MgCp₂ binds at O–H and loses Cp as CpH; and in this step H₂O replaces the grafted group's Cp with OH, releasing CpH, with or without a helper, whose own adsorption counts in energies from the gas", "what_changes": "the helping molecule", "about": "These values are gathered from the members' own records, and the series may have further members that aren't given here. A pair of members is compared in the methods that have both. The methods disagree on it if two put it in opposite orders, each by more than any stated margin, and it's otherwise too close to tell if one is within that margin. Signs are counted likewise. A percentage is null where the mean size is within the margin. Agreement between methods doesn't show that they're right.", "quantities": [{"quantity": "the barrier from the lowest earlier minimum on the surface to the saddle, in eV", "methods_and_checks": ["Plane-wave PAW DFT on slabs in the DFT code, with no zero-point terms. A learned potential proposed the structures, r²SCAN+rVV10 converged them, and any other method is a single point on those. This sort of step missed our check against measurements. Against 4 measured apparent activation energies, of silanes with silica's OH and of water with Al–CH₃, with zero-point terms added, r²SCAN+rVV10 was off by 0.27 eV on average (31% of their mean size), and too low in 2. On the same structures the error was 0.26 eV (30%) in HSE06-D3(BJ), 0.28 eV (33%) in rev-vdW-DF2, 0.48 eV (56%) in RPBE. Of 5 differences over 0.3 eV between those cases, r²SCAN+rVV10 had the right sign in 3, and was off by 0.45 eV (55%) on average. One reference was measured in supercritical CO₂, and one is our slope through two measured rates. No barrier of a metal precursor, or on a nitride, was checked. As a rough test of energies, one molecule's ligand exchanges in r²SCAN+rVV10 released this share of a whole cycle's measured heat, which includes the film's condensation: 72% for Al₂O₃. RPBE has no dispersion term, so can put a state that dispersion binds, as it does a large adsorbed molecule, far too high. The methods' agreement is therefore also counted without it. A value “on a cluster” is a hybrid's on the slab, corrected to the named method on a cluster that is cut from it, and so isn't independent of that hybrid's."], "members": [{"member": "none", "note": "Its own record lists a doubt.", "r²SCAN+rVV10": 0.69, "CCSD(T) on a cluster": 0.87, "HSE06-D3(BJ)": 0.73, "rev-vdW-DF2": 0.55, "RPBE": 0.46, "ωB97M-V": 0.87}, {"member": "one H₂O from the gas, which passes the proton on", "note": "Its own record lists a doubt.", "r²SCAN+rVV10": 1.16, "CCSD(T) on a cluster": 1.42, "HSE06-D3(BJ)": 1.24, "rev-vdW-DF2": 1.02, "RPBE": 1.03, "ωB97M-V": 1.41}], "agreement": {"margin": 0.03, "all methods but CCSD(T) on a cluster and RPBE": {"on_each_member's_sign": {"agree": 2, "disagree": 0}, "on_each_pair's_order": {"agree": 1, "disagree": 0}}, "all methods": {"on_each_member's_sign": {"agree": 2, "disagree": 0}, "on_each_pair's_order": {"agree": 1, "disagree": 0}}, "HSE06-D3(BJ) against r²SCAN+rVV10": {"on_each_member's_sign": {"agree": 2, "disagree": 0}, "on_each_pair's_order": {"agree": 1, "disagree": 0}, "mean_difference": 0.06, "mean_absolute_difference_as_percent_of_the_mean_size": 6.5, "mean_absolute_difference_in_changes_between_members_as_percent_of_their_mean_size": 8.5}, "rev-vdW-DF2 against r²SCAN+rVV10": {"on_each_member's_sign": {"agree": 2, "disagree": 0}, "on_each_pair's_order": {"agree": 1, "disagree": 0}, "mean_difference": -0.14, "mean_absolute_difference_as_percent_of_the_mean_size": 15.1, "mean_absolute_difference_in_changes_between_members_as_percent_of_their_mean_size": 0.0}, "ωB97M-V against r²SCAN+rVV10": {"on_each_member's_sign": {"agree": 2, "disagree": 0}, "on_each_pair's_order": {"agree": 1, "disagree": 0}, "mean_difference": 0.215, "mean_absolute_difference_as_percent_of_the_mean_size": 23.2, "mean_absolute_difference_in_changes_between_members_as_percent_of_their_mean_size": 14.9}, "CCSD(T) on a cluster against r²SCAN+rVV10": {"on_each_member's_sign": {"agree": 2, "disagree": 0}, "on_each_pair's_order": {"agree": 1, "disagree": 0}, "mean_difference": 0.22, "mean_absolute_difference_as_percent_of_the_mean_size": 23.8, "mean_absolute_difference_in_changes_between_members_as_percent_of_their_mean_size": 17.0}, "RPBE against r²SCAN+rVV10": {"on_each_member's_sign": {"agree": 2, "disagree": 0}, "on_each_pair's_order": {"agree": 1, "disagree": 0}, "mean_difference": -0.18, "mean_absolute_difference_as_percent_of_the_mean_size": 19.5, "mean_absolute_difference_in_changes_between_members_as_percent_of_their_mean_size": 21.3}}}, {"quantity": "the largest rise on the whole way from the reactants to the products, any desorption included, in eV", "methods_and_checks": ["Plane-wave PAW DFT on slabs in the DFT code, with no zero-point terms. A learned potential proposed the structures, r²SCAN+rVV10 converged them, and any other method is a single point on those. This sort of step missed our check against measurements. Against 4 measured apparent activation energies, of silanes with silica's OH and of water with Al–CH₃, with zero-point terms added, r²SCAN+rVV10 was off by 0.27 eV on average (31% of their mean size), and too low in 2. On the same structures the error was 0.26 eV (30%) in HSE06-D3(BJ), 0.28 eV (33%) in rev-vdW-DF2, 0.48 eV (56%) in RPBE. Of 5 differences over 0.3 eV between those cases, r²SCAN+rVV10 had the right sign in 3, and was off by 0.45 eV (55%) on average. One reference was measured in supercritical CO₂, and one is our slope through two measured rates. No barrier of a metal precursor, or on a nitride, was checked. As a rough test of energies, one molecule's ligand exchanges in r²SCAN+rVV10 released this share of a whole cycle's measured heat, which includes the film's condensation: 72% for Al₂O₃. RPBE has no dispersion term, so can put a state that dispersion binds, as it does a large adsorbed molecule, far too high. The methods' agreement is therefore also counted without it. A value “on a cluster” is a hybrid's on the slab, corrected to the named method on a cluster that is cut from it, and so isn't independent of that hybrid's."], "members": [{"member": "none", "note": "Its own record lists a doubt.", "r²SCAN+rVV10": 0.98, "CCSD(T) on a cluster": 0.87, "HSE06-D3(BJ)": 0.93, "rev-vdW-DF2": 0.72, "RPBE": 0.46, "ωB97M-V": 0.92}, {"member": "one H₂O from the gas, which passes the proton on", "note": "Its own record lists a doubt.", "r²SCAN+rVV10": 1.96, "CCSD(T) on a cluster": 1.75, "HSE06-D3(BJ)": 1.87, "rev-vdW-DF2": 1.65, "RPBE": 1.03, "ωB97M-V": 1.82}], "agreement": {"margin": 0.03, "all methods but CCSD(T) on a cluster and RPBE": {"on_each_member's_sign": {"agree": 2, "disagree": 0}, "on_each_pair's_order": {"agree": 1, "disagree": 0}}, "all methods": {"on_each_member's_sign": {"agree": 2, "disagree": 0}, "on_each_pair's_order": {"agree": 1, "disagree": 0}}, "HSE06-D3(BJ) against r²SCAN+rVV10": {"on_each_member's_sign": {"agree": 2, "disagree": 0}, "on_each_pair's_order": {"agree": 1, "disagree": 0}, "mean_difference": -0.07, "mean_absolute_difference_as_percent_of_the_mean_size": 4.8, "mean_absolute_difference_in_changes_between_members_as_percent_of_their_mean_size": 4.1}, "rev-vdW-DF2 against r²SCAN+rVV10": {"on_each_member's_sign": {"agree": 2, "disagree": 0}, "on_each_pair's_order": {"agree": 1, "disagree": 0}, "mean_difference": -0.285, "mean_absolute_difference_as_percent_of_the_mean_size": 19.4, "mean_absolute_difference_in_changes_between_members_as_percent_of_their_mean_size": 5.1}, "ωB97M-V against r²SCAN+rVV10": {"on_each_member's_sign": {"agree": 2, "disagree": 0}, "on_each_pair's_order": {"agree": 1, "disagree": 0}, "mean_difference": -0.1, "mean_absolute_difference_as_percent_of_the_mean_size": 6.8, "mean_absolute_difference_in_changes_between_members_as_percent_of_their_mean_size": 8.2}, "CCSD(T) on a cluster against r²SCAN+rVV10": {"on_each_member's_sign": {"agree": 2, "disagree": 0}, "on_each_pair's_order": {"agree": 1, "disagree": 0}, "mean_difference": -0.16, "mean_absolute_difference_as_percent_of_the_mean_size": 10.9, "mean_absolute_difference_in_changes_between_members_as_percent_of_their_mean_size": 10.2}, "RPBE against r²SCAN+rVV10": {"on_each_member's_sign": {"agree": 2, "disagree": 0}, "on_each_pair's_order": {"agree": 1, "disagree": 0}, "mean_difference": -0.725, "mean_absolute_difference_as_percent_of_the_mean_size": 49.3, "mean_absolute_difference_in_changes_between_members_as_percent_of_their_mean_size": 41.8}}}, {"quantity": "the saddle's energy from the gas, in eV", "methods_and_checks": ["Plane-wave PAW DFT on slabs in the DFT code, with no zero-point terms. A learned potential proposed the structures, r²SCAN+rVV10 converged them, and any other method is a single point on those. This sort of step missed our check against measurements. Against 4 measured apparent activation energies, of silanes with silica's OH and of water with Al–CH₃, with zero-point terms added, r²SCAN+rVV10 was off by 0.27 eV on average (31% of their mean size), and too low in 2. On the same structures the error was 0.26 eV (30%) in HSE06-D3(BJ), 0.28 eV (33%) in rev-vdW-DF2, 0.48 eV (56%) in RPBE. Of 5 differences over 0.3 eV between those cases, r²SCAN+rVV10 had the right sign in 3, and was off by 0.45 eV (55%) on average. One reference was measured in supercritical CO₂, and one is our slope through two measured rates. No barrier of a metal precursor, or on a nitride, was checked. As a rough test of energies, one molecule's ligand exchanges in r²SCAN+rVV10 released this share of a whole cycle's measured heat, which includes the film's condensation: 72% for Al₂O₃. RPBE has no dispersion term, so can put a state that dispersion binds, as it does a large adsorbed molecule, far too high. The methods' agreement is therefore also counted without it. A value “on a cluster” is a hybrid's on the slab, corrected to the named method on a cluster that is cut from it, and so isn't independent of that hybrid's."], "members": [{"member": "none", "note": "Its own record lists a doubt.", "r²SCAN+rVV10": -0.37, "CCSD(T) on a cluster": -0.11, "HSE06-D3(BJ)": -0.22, "rev-vdW-DF2": -0.38, "RPBE": -0.02, "ωB97M-V": -0.12}, {"member": "one H₂O from the gas, which passes the proton on", "note": "Its own record lists a doubt.", "r²SCAN+rVV10": -0.88, "CCSD(T) on a cluster": -0.44, "HSE06-D3(BJ)": -0.66, "rev-vdW-DF2": -0.83, "RPBE": 0.02, "ωB97M-V": -0.48}], "agreement": {"margin": 0.03, "all methods but CCSD(T) on a cluster and RPBE": {"on_each_member's_sign": {"agree": 2, "disagree": 0}, "on_each_pair's_order": {"agree": 1, "disagree": 0}}, "all methods": {"on_each_member's_sign": {"agree": 0, "disagree": 0, "too_close_to_tell": 2}, "on_each_pair's_order": {"agree": 0, "disagree": 1}}, "HSE06-D3(BJ) against r²SCAN+rVV10": {"on_each_member's_sign": {"agree": 2, "disagree": 0}, "on_each_pair's_order": {"agree": 1, "disagree": 0}, "mean_difference": 0.185, "mean_absolute_difference_as_percent_of_the_mean_size": 29.6, "mean_absolute_difference_in_changes_between_members_as_percent_of_their_mean_size": 13.7}, "rev-vdW-DF2 against r²SCAN+rVV10": {"on_each_member's_sign": {"agree": 2, "disagree": 0}, "on_each_pair's_order": {"agree": 1, "disagree": 0}, "mean_difference": 0.02, "mean_absolute_difference_as_percent_of_the_mean_size": 4.8, "mean_absolute_difference_in_changes_between_members_as_percent_of_their_mean_size": 11.8}, "ωB97M-V against r²SCAN+rVV10": {"on_each_member's_sign": {"agree": 2, "disagree": 0}, "on_each_pair's_order": {"agree": 1, "disagree": 0}, "mean_difference": 0.325, "mean_absolute_difference_as_percent_of_the_mean_size": 52.0, "mean_absolute_difference_in_changes_between_members_as_percent_of_their_mean_size": 29.4}, "CCSD(T) on a cluster against r²SCAN+rVV10": {"on_each_member's_sign": {"agree": 2, "disagree": 0}, "on_each_pair's_order": {"agree": 1, "disagree": 0}, "mean_difference": 0.35, "mean_absolute_difference_as_percent_of_the_mean_size": 56.0, "mean_absolute_difference_in_changes_between_members_as_percent_of_their_mean_size": 35.3}, "RPBE against r²SCAN+rVV10": {"on_each_member's_sign": {"agree": 0, "disagree": 0, "too_close_to_tell": 2}, "on_each_pair's_order": {"agree": 0, "disagree": 1}, "mean_difference": 0.625, "mean_absolute_difference_as_percent_of_the_mean_size": 100.0, "mean_absolute_difference_in_changes_between_members_as_percent_of_their_mean_size": 107.8}}}, {"quantity": "the adsorption energy, in eV", "methods_and_checks": ["Plane-wave PAW DFT on slabs in the DFT code, with no zero-point terms. A learned potential proposed the structures, r²SCAN+rVV10 converged them, and any other method is a single point on those. This sort of step missed our check against measurements. Against 4 measured apparent activation energies, of silanes with silica's OH and of water with Al–CH₃, with zero-point terms added, r²SCAN+rVV10 was off by 0.27 eV on average (31% of their mean size), and too low in 2. On the same structures the error was 0.26 eV (30%) in HSE06-D3(BJ), 0.28 eV (33%) in rev-vdW-DF2, 0.48 eV (56%) in RPBE. Of 5 differences over 0.3 eV between those cases, r²SCAN+rVV10 had the right sign in 3, and was off by 0.45 eV (55%) on average. One reference was measured in supercritical CO₂, and one is our slope through two measured rates. No barrier of a metal precursor, or on a nitride, was checked. As a rough test of energies, one molecule's ligand exchanges in r²SCAN+rVV10 released this share of a whole cycle's measured heat, which includes the film's condensation: 72% for Al₂O₃. RPBE has no dispersion term, so can put a state that dispersion binds, as it does a large adsorbed molecule, far too high. The methods' agreement is therefore also counted without it. A value “on a cluster” is a hybrid's on the slab, corrected to the named method on a cluster that is cut from it, and so isn't independent of that hybrid's."], "members": [{"member": "none", "note": "Its own record lists a doubt.", "r²SCAN+rVV10": -1.06, "CCSD(T) on a cluster": -0.98, "HSE06-D3(BJ)": -0.96, "rev-vdW-DF2": -0.93, "RPBE": -0.48, "ωB97M-V": -0.99}, {"member": "one H₂O from the gas, which passes the proton on", "note": "Its own record lists a doubt.", "r²SCAN+rVV10": -2.05, "CCSD(T) on a cluster": -1.86, "HSE06-D3(BJ)": -1.9, "rev-vdW-DF2": -1.85, "RPBE": -1.01, "ωB97M-V": -1.88}], "agreement": {"margin": 0.03, "all methods but CCSD(T) on a cluster and RPBE": {"on_each_member's_sign": {"agree": 2, "disagree": 0}, "on_each_pair's_order": {"agree": 1, "disagree": 0}}, "all methods": {"on_each_member's_sign": {"agree": 2, "disagree": 0}, "on_each_pair's_order": {"agree": 1, "disagree": 0}}, "HSE06-D3(BJ) against r²SCAN+rVV10": {"on_each_member's_sign": {"agree": 2, "disagree": 0}, "on_each_pair's_order": {"agree": 1, "disagree": 0}, "mean_difference": 0.125, "mean_absolute_difference_as_percent_of_the_mean_size": 8.0, "mean_absolute_difference_in_changes_between_members_as_percent_of_their_mean_size": 5.1}, "rev-vdW-DF2 against r²SCAN+rVV10": {"on_each_member's_sign": {"agree": 2, "disagree": 0}, "on_each_pair's_order": {"agree": 1, "disagree": 0}, "mean_difference": 0.165, "mean_absolute_difference_as_percent_of_the_mean_size": 10.6, "mean_absolute_difference_in_changes_between_members_as_percent_of_their_mean_size": 7.1}, "ωB97M-V against r²SCAN+rVV10": {"on_each_member's_sign": {"agree": 2, "disagree": 0}, "on_each_pair's_order": {"agree": 1, "disagree": 0}, "mean_difference": 0.12, "mean_absolute_difference_as_percent_of_the_mean_size": 7.7, "mean_absolute_difference_in_changes_between_members_as_percent_of_their_mean_size": 10.1}, "CCSD(T) on a cluster against r²SCAN+rVV10": {"on_each_member's_sign": {"agree": 2, "disagree": 0}, "on_each_pair's_order": {"agree": 1, "disagree": 0}, "mean_difference": 0.135, "mean_absolute_difference_as_percent_of_the_mean_size": 8.7, "mean_absolute_difference_in_changes_between_members_as_percent_of_their_mean_size": 11.1}, "RPBE against r²SCAN+rVV10": {"on_each_member's_sign": {"agree": 2, "disagree": 0}, "on_each_pair's_order": {"agree": 1, "disagree": 0}, "mean_difference": 0.81, "mean_absolute_difference_as_percent_of_the_mean_size": 52.1, "mean_absolute_difference_in_changes_between_members_as_percent_of_their_mean_size": 46.5}}}, {"quantity": "the reaction energy, in eV", "methods_and_checks": ["Plane-wave PAW DFT on slabs in the DFT code, with no zero-point terms. A learned potential proposed the structures, r²SCAN+rVV10 converged them, and any other method is a single point on those. This sort of step missed our check against measurements. Against 4 measured apparent activation energies, of silanes with silica's OH and of water with Al–CH₃, with zero-point terms added, r²SCAN+rVV10 was off by 0.27 eV on average (31% of their mean size), and too low in 2. On the same structures the error was 0.26 eV (30%) in HSE06-D3(BJ), 0.28 eV (33%) in rev-vdW-DF2, 0.48 eV (56%) in RPBE. Of 5 differences over 0.3 eV between those cases, r²SCAN+rVV10 had the right sign in 3, and was off by 0.45 eV (55%) on average. One reference was measured in supercritical CO₂, and one is our slope through two measured rates. No barrier of a metal precursor, or on a nitride, was checked. As a rough test of energies, one molecule's ligand exchanges in r²SCAN+rVV10 released this share of a whole cycle's measured heat, which includes the film's condensation: 72% for Al₂O₃. RPBE has no dispersion term, so can put a state that dispersion binds, as it does a large adsorbed molecule, far too high. The methods' agreement is therefore also counted without it. A value “on a cluster” is a hybrid's on the slab, corrected to the named method on a cluster that is cut from it, and so isn't independent of that hybrid's."], "members": [{"member": "none", "note": "Its own record lists a doubt.", "r²SCAN+rVV10": -0.08, "CCSD(T) on a cluster": -0.11, "HSE06-D3(BJ)": -0.03, "rev-vdW-DF2": -0.21, "RPBE": -0.24, "ωB97M-V": -0.06}, {"member": "one H₂O from the gas, which passes the proton on", "note": "Its own record lists a doubt.", "r²SCAN+rVV10": -0.08, "CCSD(T) on a cluster": -0.11, "HSE06-D3(BJ)": -0.03, "rev-vdW-DF2": -0.21, "RPBE": -0.24, "ωB97M-V": -0.06}], "agreement": {"margin": 0.03, "all methods but CCSD(T) on a cluster and RPBE": {"on_each_member's_sign": {"agree": 0, "disagree": 0, "too_close_to_tell": 2}, "on_each_pair's_order": {"agree": 0, "disagree": 0, "too_close_to_tell": 1}}, "all methods": {"on_each_member's_sign": {"agree": 0, "disagree": 0, "too_close_to_tell": 2}, "on_each_pair's_order": {"agree": 0, "disagree": 0, "too_close_to_tell": 1}}, "HSE06-D3(BJ) against r²SCAN+rVV10": {"on_each_member's_sign": {"agree": 0, "disagree": 0, "too_close_to_tell": 2}, "on_each_pair's_order": {"agree": 0, "disagree": 0, "too_close_to_tell": 1}, "mean_difference": 0.05, "mean_absolute_difference_as_percent_of_the_mean_size": 62.5, "mean_absolute_difference_in_changes_between_members_as_percent_of_their_mean_size": null}, "rev-vdW-DF2 against r²SCAN+rVV10": {"on_each_member's_sign": {"agree": 2, "disagree": 0}, "on_each_pair's_order": {"agree": 0, "disagree": 0, "too_close_to_tell": 1}, "mean_difference": -0.13, "mean_absolute_difference_as_percent_of_the_mean_size": 162.5, "mean_absolute_difference_in_changes_between_members_as_percent_of_their_mean_size": null}, "ωB97M-V against r²SCAN+rVV10": {"on_each_member's_sign": {"agree": 2, "disagree": 0}, "on_each_pair's_order": {"agree": 0, "disagree": 0, "too_close_to_tell": 1}, "mean_difference": 0.02, "mean_absolute_difference_as_percent_of_the_mean_size": 25.0, "mean_absolute_difference_in_changes_between_members_as_percent_of_their_mean_size": null}, "CCSD(T) on a cluster against r²SCAN+rVV10": {"on_each_member's_sign": {"agree": 2, "disagree": 0}, "on_each_pair's_order": {"agree": 0, "disagree": 0, "too_close_to_tell": 1}, "mean_difference": -0.03, "mean_absolute_difference_as_percent_of_the_mean_size": 37.5, "mean_absolute_difference_in_changes_between_members_as_percent_of_their_mean_size": null}, "RPBE against r²SCAN+rVV10": {"on_each_member's_sign": {"agree": 2, "disagree": 0}, "on_each_pair's_order": {"agree": 0, "disagree": 0, "too_close_to_tell": 1}, "mean_difference": -0.16, "mean_absolute_difference_as_percent_of_the_mean_size": 200.0, "mean_absolute_difference_in_changes_between_members_as_percent_of_their_mean_size": null}}}]}